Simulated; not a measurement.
{"material": "amorphous Ti₆₂Nb₂₃La₁₀Zr₅ oxide", "nominal_atomic_percent": {"La": 3.26, "Nb": 7.5, "O": 67.37, "Ti": 20.23, "Zr": 1.63}, "how_its_cells_were_made": "The learned potential PET-MAD-S 1.6 cooled 6 melts of about 99 atoms (starting temperature 2900 to 3500 K) at 64 to 77 K/ps, with its pressure corrected to DFT's, to 45% of their starting temperature, and then to 300 K in a few ps. VASP, in r²SCAN+rVV10 without spin, then relaxed each glass's atoms and volume at 0 K. Springs kept the hot anions from pairing. So fast a quench leaves more disorder than a real glass has, and the composition may really crystallise or unmix.", "cell": "Number 6 of 6. One cell's values scatter about the glass's.", "atoms_in_the_cell": {"La": 3, "Nb": 7, "O": 66, "Ti": 20, "Zr": 2}, "structure": {"method": "A learned potential's quench, last relaxed in r²SCAN+rVV10 by our DFT code.", "cubic_cell_side_angstrom": 10.578, "positions_angstrom": {"La": [[2.48, 9.89, 7.63], [7.26, 0.95, 5.26], [9.7, 8.34, 6.17]], "Nb": [[9.72, 3.01, 2.94], [1.04, 2.76, 5.7], [5.12, 5.0, 5.2], [6.26, 9.26, 2.29], [2.12, 6.89, 9.41], [8.73, 5.45, 4.97], [10.2, 1.18, 8.2]], "O": [[6.59, 6.25, 8.65], [6.71, 0.27, 9.69], [2.94, 7.27, 0.61], [2.3, 0.74, 0.98], [10.03, 5.78, 6.47], [5.39, 6.64, 2.13], [6.58, 5.69, 4.26], [7.31, 8.39, 3.55], [3.9, 5.7, 9.31], [4.07, 0.1, 9.35], [4.52, 9.5, 1.19], [1.59, 8.84, 9.94], [7.67, 4.24, 6.24], [5.97, 3.8, 2.4], [7.98, 9.92, 1.5], [9.69, 6.9, 4.08], [9.92, 1.13, 1.8], [0.16, 3.35, 7.46], [6.84, 3.14, 8.92], [2.05, 10.46, 3.3], [3.14, 7.64, 8.0], [3.94, 2.33, 8.23], [3.04, 4.88, 1.56], [8.82, 4.95, 8.94], [2.87, 8.04, 2.99], [5.42, 8.48, 8.49], [7.19, 5.01, 0.4], [4.87, 2.16, 0.06], [1.54, 1.13, 8.97], [0.93, 1.14, 6.48], [9.46, 10.04, 4.45], [1.2, 3.1, 2.17], [9.37, 2.26, 9.59], [9.8, 7.58, 0.24], [2.71, 3.46, 6.6], [0.38, 1.69, 3.99], [0.66, 5.97, 2.08], [7.51, 2.22, 0.86], [0.34, 8.94, 2.18], [7.16, 9.36, 6.09], [8.32, 2.11, 3.59], [3.69, 0.28, 5.72], [2.03, 8.71, 5.58], [1.92, 5.33, 7.9], [5.21, 3.07, 5.14], [7.85, 6.92, 5.91], [2.65, 2.34, 4.64], [3.76, 5.49, 4.13], [8.83, 1.19, 7.03], [5.03, 8.98, 4.13], [8.21, 6.73, 1.8], [6.14, 0.52, 2.75], [0.45, 7.27, 8.32], [9.7, 3.88, 1.1], [5.1, 6.92, 6.11], [0.84, 5.48, 10.04], [10.31, 3.94, 4.69], [4.02, 2.03, 2.55], [6.53, 8.3, 0.4], [2.43, 3.45, 9.99], [5.07, 4.74, 7.27], [8.58, 8.12, 8.67], [5.75, 1.34, 7.06], [9.66, 10.48, 9.81], [8.48, 4.63, 3.22], [0.07, 9.8, 7.75]], "Ti": [[2.33, 1.78, 2.86], [4.88, 6.78, 7.98], [2.91, 1.61, 10.06], [10.14, 8.69, 9.35], [1.35, 4.58, 1.03], [6.85, 5.39, 2.23], [5.7, 1.64, 8.86], [8.59, 0.69, 0.53], [5.65, 2.16, 1.74], [7.08, 4.62, 7.9], [9.98, 7.23, 2.21], [3.62, 6.42, 2.32], [4.05, 2.06, 6.18], [5.45, 9.5, 9.93], [8.41, 3.6, 10.43], [3.15, 9.37, 4.44], [6.44, 8.07, 5.19], [10.52, 10.52, 3.18], [0.01, 5.15, 8.05], [3.24, 4.15, 8.43]], "Zr": [[7.88, 6.94, 10.25], [2.39, 9.21, 1.31]]}}, "density": {"method": "The volume that VASP's r²SCAN+rVV10 gave after the learned potential's quench.", "known_error": "It was 4% from the measured density (root mean square) in 45 oxide glasses and dense films.", "g_per_cm3": 4.58}, "thermal_conductivity": {"method": "Calculated by the harmonic theory of Allen and Feldman, in r²SCAN+rVV10 without spin, by our plane-wave PAW DFT code. That relaxed the cell's atoms again at its volume, to 0.003 eV/Å, and found its force constants by perturbation theory, at 500 eV and Γ. They were interpolated to 4×4×4 wavevectors, with the long-ranged forces of the Born charges. A mode's diffusivity sums its couplings to the others by the heat flux, and we gave that sum's delta function a Gaussian's standard deviation of 1.2 meV, which is four spacings of the lower half of the modes. The modes have Bose–Einstein statistics, and the structure is frozen at every temperature. Anharmonicity, the long free paths of sound waves, any electrons' heat and a film's interfaces are left out.", "known_error": "It usually reads low, and it failed its check on films. For about 55 bulk oxide glasses at room temperature, it gave a median 0.8 of the measured value, and 0.65 to 1.1 for eight in ten. About a quarter of those were measured as diffusivities, which we multiplied by our own heat capacities. For 19 oxide and nitride films the median was 0.8 too, but that range was 0.5 to 1.6, and it predicted the changes between one laboratory's films no better than assuming none. In–Zn and In–Ga–Zn oxides read 0.45 to 0.75, and no oxide of Hf or Zr could be checked. Other temperatures are nearly unchecked, and the cold values can be much lower still, as Si₃N₄'s was at 100 K.", "at_300_k_w_per_m_k": 1.01, "along_x_y_and_z_at_300_k_w_per_m_k": [0.947, 1.1, 0.983], "by_temperature_w_per_m_k": {"100 K": 0.451, "150 K": 0.664, "200 K": 0.819, "250 K": 0.931, "300 K": 1.01, "400 K": 1.11, "500 K": 1.17, "600 K": 1.21}}, "dielectric_response": {"method": "Perturbation theory in r²SCAN+rVV10 by our DFT code, on a shifted 2×2×2 mesh, with the ions' part from the harmonic modes at Γ. One soft mode can dominate that part in a cell.", "known_error": "These weren't themselves checked against measurements. In 356 oxide cells both constants were a median 2% above those of a method in VASP, whose static constant erred by about 25% against measured oxides. That one was 1.6 to 1.8 times too high for five of nine films with much La or Zr, and only 0.4 to 0.6 of the four highest measured constants, those of Nb₂O₅, SrTa₂O₆, LaLuO₃ and a bismuth borate.", "electronic_dielectric_constant": 5.27, "static_dielectric_constant": 27.9, "mean_born_charges_e": {"La": 4.68, "Nb": 6.1, "O": -2.61, "Ti": 5.26, "Zr": 5.29}}, "run_times": ["r²SCAN+rVV10 relaxation, perturbation theory with a field and Allen–Feldman sums in our DFT code (98 atoms): 623 s on 16 vCPUs (AMD EPYC)."]}